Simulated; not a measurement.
{"formula": "Hf2Ag", "space_group": "I4/mmm", "property": "Raman spectrum", "method": {"name": "harmonic modes at Γ, from force constants by perturbation theory in r²SCAN", "program": "The DFT code, with our own scripts for the modes and their symmetries", "known_error": "In our tests on 8 metals, half of 23 measured Raman lines were met within 2.1%, but three were 13 to 15% off."}, "notes": ["The lines' areas aren't calculated.", "The k-points can move a metal's low modes far: in our tests a denser mesh raised one by half in one metal, and made a large imaginary one real in another.", "The values leave out spin–orbit coupling."], "caution": "Some of these results are doubtful; see the notes after them.", "values": {"lines_allowed_by_symmetry": 2, "strongest_line_cm-1": null, "strongest_line_percent_of_area": null, "strongest_line_efficiency_1e-9_per_cm_per_sr": null, "total_efficiency_1e-9_per_cm_per_sr": null, "lines": [{"frequency_cm-1": 134, "symmetry": "Eg", "kinetic_energy_and_motion": "Hf 100%"}, {"frequency_cm-1": 162, "symmetry": "A1g", "kinetic_energy_and_motion": "Hf 100%"}], "optical_modes_by_where_symmetry_allows_them": {"Raman": "A1g + Eg", "infrared": "A2u + Eu"}}, "structure": {"cell": {"a": 3.206, "c": 11.943}, "sites": [["Hf", "4e", 0, 0, 0.3353], ["Ag", "2a", 0, 0, 0]], "relaxed_in": "r²SCAN", "starting_structure": "a calculated one from the Materials Project"}, "ground_state": {"method": "r²SCAN", "program": "dft", "energy_above_hull_meV_per_atom": 0, "magnetic_order": "none"}, "notes_on_the_results": {"notes": ["In r²SCAN the crystal has no gap, so any laser would be in resonance.", "A separate calculation of its harmonic spectrum, by frozen waves, found no imaginary mode at its own wavevectors."]}, "run_times": {"this_property": ["r²SCAN DFPT Γ-point phonons with their ground state (3 atoms, 3,200 k-points): 8.9 min on 16 vCPUs (AMD EPYC)."]}}